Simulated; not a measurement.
{"formula": "Ba2CuRuO6", "space_group": "I4/mmm", "property": "orbital make-up of the electronic states", "method": {"name": "r²SCAN+U (U = 3 eV on Cu), with Löwdin's projections of the states", "program": "our DFT code", "known_error": "In our tests on eleven compounds of Cr to Ni, VASP's U, which acts on other orbitals than our DFT code's, gave the d states 1 to 9 points more of the valence edge, in one made the lowest empty state another band's, and moved the d states' centre up by up to 0.4 eV and the anion's p down by up to 0.6 in the five where those were compared, while another choice of orbitals often changes a share by 10 to 60% of itself."}, "notes": ["Our DFT code projects the states on free atoms' orbitals, made orthogonal by Löwdin's method, and our own script averages over energy, so counts and shares are approximate.", "A shell's centre is the mean energy of the middle 80% of its filled states, over all its element's atoms, and its marks are the means around their 10% and 90% points. Its count includes its share of the bonds, so a formally empty shell has one too.", "What a shell has below the lowest energy that is counted, as in the 2s bands of N, O and F, is left out, so its count can be short.", "Energies are from the Fermi level, and states are counted down to −12 eV, or −17 for Ba 5p. A shell may have gaps between its marks, so its centre is a mean and needn't be a level. Weight in a distant band can pull a mark far out, and the centre too.", "The U lowers the filled states of the shell that it acts on and raises the empty ones, so these figures depend on its size.", "Densities of states are of both spins, and are converged to about 5%, except beside narrow peaks and in dips. Those at the Fermi level are averaged over about 0.1 eV, so beside a steep edge they take in its tail.", "The rest of the states lies in shells that aren't named, such as most elements' outer s, or in no orbital, as between the atoms. Most metals' empty p shells aren't projected on, so their neighbours' counts and shares take in part of that weight.", "The empty d shell of Ba is projected on for the shares, and not for the counts.", "The d shell of Ba is wide enough to take in part of the neighbours' states, so its weight at the Fermi level can be too high.", "These states are calculated without spin–orbit coupling, which would split Ba 5p.", "The remaining notes are on the crystal's structure and ground state.", "r²SCAN+U can choose the wrong magnetic order, or give one to a crystal that really has none."], "caution": "The crystal's structure or ground state is in some doubt; see the notes after the results.", "values": {"filled_shells": {"Ba 5p": {"electrons_per_atom": 5.9, "centre_eV": -10.9, "lower_mark_eV": -11.3, "upper_mark_eV": -9.4}, "Cu 3d": {"electrons_per_atom": 9.1, "centre_eV": -4.23, "lower_mark_eV": -6.0, "upper_mark_eV": -1.9}, "Ru 4d": {"electrons_per_atom": 5.5, "centre_eV": -4.76, "lower_mark_eV": -6.5, "upper_mark_eV": -0.6}, "O 2p": {"electrons_per_atom": 5.1, "centre_eV": -2.73, "lower_mark_eV": -5.9, "upper_mark_eV": -0.9}}, "states_at_the_fermi_level_per_eV_per_atom": 0.51, "mean_states_per_eV_per_atom_in_ranges_from_the_fermi_level": {"−1.5 to 0 eV": 0.69, "−0.3 to 0 eV": 0.6, "0 to 0.3 eV": 0.33, "0 to 1.5 eV": 0.31}, "shares_at_the_fermi_level_percent": {"O 2p": 55, "Ru 4d": 37, "Ba 5d": 4, "Cu 3d": 1, "the rest": 3}, "states_at_the_fermi_level_per_eV_per_atom_of_its_element": {"Ba 5d": 0.096, "Cu 3d": 0.036, "Ru 4d": 1.87, "O 2p": 0.47}}, "structure": {"cell": {"a": 5.536, "c": 8.583}, "sites": [["Ba", "4d", 0, 0.5, 0.25], ["Cu", "2a", 0, 0, 0], ["Ru", "2b", 0, 0, 0.5], ["O", "4e", 0, 0, 0.2779], ["O", "8h", 0.2531, 0.2531, 0]], "relaxed_in": "r²SCAN+U (U = 3 eV on Cu)", "starting_structure": "a calculated one from the Alexandria database"}, "ground_state": {"method": "r²SCAN+U", "program": "our DFT code", "energy_above_hull_meV_per_atom": 27, "magnetic_order": "antiferromagnetic", "kind_of_order_is_decided_in_this_method": false}, "notes_on_the_results": {"notes": ["Within 1.5 eV of the Fermi level the density of states, per eV and atom and averaged over about 0.1 eV, is highest (1.35) at −1.40 eV. It stays above half of that from −2.53 to −0.83 eV, which reaches beyond those 1.5 eV. Within 1.5 eV of the Fermi level it is lowest (0.022) at +0.45 eV.", "The remaining notes are on the crystal's structure and ground state.", "The crystal's relaxation began in space group I4mm with 10 atoms in the primitive cell, and ended within 0.03 Å of the higher symmetry of space group I4/mmm.", "The magnetic order is undecided, since the lowest states are too close to rank with confidence.", "The Cu and Ru ions lie on a symmetry axis and, by a rough count from the net moment, may have their d level partly filled. Uniform strains that split it led to no clearly lower state, but no run started from a Jahn–Teller distortion that alternates from ion to ion. So r²SCAN+U could have missed a gap that needs such a distortion, or an order of the orbitals or charges.", "The electrons with a U may settle in several states, and this is the lowest that a search found in this cell.", "The crystal comes out as a metal with its U, which suits insulators: a U favours moments, and an order of charges or orbitals that would open a gap can be missed.", "The ground state leaves out spin–orbit coupling, which is strong on Ru, and can change or remove the moments, and with them the order and any gap."]}, "run_times": {"this_property": ["Our DFT code, r²SCAN+U single point with density of states, 2 runs (20 atoms, 196 k-points, 1,152-point k-mesh for the density of states, spin-polarised): 71 s to 1.9 min each on 16 vCPUs (AMD EPYC).", "Of these, the runs added for the analysis of the shells (methods run: r²SCAN+U) used 19 vCPU-minutes.", "Of these, the runs added for the analysis of the Fermi level (methods run: r²SCAN+U) used 30 vCPU-minutes.", "A calculation may also rest on runs that weren't added for it."]}}